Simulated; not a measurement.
{"formula": "LiIrF6", "space_group": "R-3", "property": "Mössbauer parameters", "of": {"nucleus": "193Ir"}, "method": {"name": "r²SCAN", "program": "dft", "known_error": "These runs use the DFT code's usual PAW data, as the ground state did."}, "notes": ["The hyperfine field rests on the calculated magnetic order, leaves out its orbital and dipolar parts, which can be as large, and isn't given as a value. It has hardly been tested at this nucleus, and may be several times off.", "Spin–orbit coupling is left out, which can move the gradients at and beside Ir. In our tests it moved some heavy elements' by next to nothing, and Bi's in Bi₂Se₃ by over half.", "The gradients are those of the magnetic state, whose order, uneven filling of the orbitals or slight distortion can give a site a gradient or an asymmetry that the structure's symmetry forbids.", "The gradient at Ir depends on how its open d shell is filled, which spin–orbit coupling, left out here, can change. In our tests on four salts of Fe with nearly degenerate d orbitals, the splittings were mostly 1.6 to 3 times too large.", "The remaining notes are on the crystal's structure and ground state.", "The magnetic orders were compared without spin–orbit coupling, which is strong on Ir, and can change which is lowest.", "r²SCAN can choose the wrong magnetic order, or give one to a crystal that really has none."], "caution": "The crystal's structure or ground state is in some doubt; see the notes after the results.", "structure": {"cell": {"a": 4.995, "c": 13.638}, "sites": [["Li", "3a", 0, 0, 0], ["Ir", "3b", 0, 0, 0.5], ["F", "18f", 0.0133, 0.3753, 0.2477]], "relaxed_in": "r²SCAN", "starting_structure": "a measured one from the Crystallography Open Database"}, "values": {"sites": {"Ir": {"isomer_shift_mm_per_s": -0.47, "quadrupole_splitting_mm_per_s": 7.01, "Vzz_1e21_V_per_m2": 45.4, "asymmetry": 0.1, "Vzz_axis": "at 41° to its shortest bond (to F)", "contact_hyperfine_field_T": null}}}, "ground_state": {"method": "r²SCAN", "program": "dft", "energy_above_hull_meV_per_atom": 0, "magnetic_order": "antiferromagnetic"}, "notes_on_the_results": {"notes": ["The parameters are for atoms at rest. Velocities are for the γ ray of 73 keV. The splitting has the sign of eQVzz, for the ground level's tabulated quadrupole moment Q of +751 mb (Stone, IAEA, INDC(NDS)-0833, 2021).", "At Ir the calculation gives a contact hyperfine field of size 84.5 T.", "By Löwdin's projections in the DFT code, Ir's d orbitals hold 6.37 electrons, and dxy + dx²−y² − (dxz + dyz)/2 − dz² is +0.58, with z along the axis of Vzz. These counts move charge from anions to cations, so they compare only between sites with like neighbours, and to about 0.03 electron. A positive imbalance makes Vzz more positive, but uneven p orbitals, which aren't counted, often outweigh it.", "The isomer shift is against Ir metal, from the density at the nucleus by a straight line that is fitted to the measured shifts of 7 sites. So few sites make the known error itself unsure, and five of them are complex ions, which we calculated in salts of our own choice.", "The remaining notes are on the crystal's structure and ground state.", "In its magnetic order, a distortion strains the crystal by up to 1.0% and shifts atoms by up to 0.03 Å, which is averaged out in the structure that is given.", "Without a U, the gap in r²SCAN of a compound with moments on an open d shell can be several times too narrow.", "By the formula's charges, its Ir has four 5d electrons, and in an octahedron spin–orbit coupling usually leaves such an ion with no moment (J = 0). So the real crystal may well have no moments on Ir, and no order of them. In our tests K₂OsBr₆ and Ba₂YIrO₆ kept their moments even with the coupling, though both are really non-magnetic (Warzanowski et al., doi:10.1103/PhysRevB.108.125120, 2023; and Hammerath et al., arXiv:1707.06027, 2017)."]}, "run_times": {"this_property": ["r²SCAN single point with electric field gradients (32 atoms, 128 k-points, spin-polarised): 4.1 min on 16 vCPUs (Intel Xeon).", "r²SCAN single point (32 atoms, 128 k-points, spin-polarised): 76 s on 16 vCPUs (AMD EPYC).", "Together these used 85 vCPU-minutes."]}}